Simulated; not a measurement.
{"formula": "Au5Ga", "space_group": "P2_1/m", "property": "plasma frequency and Fermi velocity", "method": {"name": "r²SCAN", "program": "The DFT code and BoltzTraP2 26.3.1", "known_error": "In our tests on 28 metals, its plasma frequencies missed the measured ones by 13% in the median and were mostly too high, most of all in the magnets Fe and FeSn, at 1.7 and 2.6 times the measured."}, "notes": ["BoltzTraP2 interpolated the bands from 2178 irreducible k-points. The sums over the Fermi surface are at 300 K, without spin–orbit coupling. The plasma frequency is Drude's, unscreened. All electrons are taken to have one mean free path λ, which isn't calculated. Correlations that make electrons heavier are left out."], "structure": {"cell": {"a": 4.791, "b": 8.943, "c": 5.21, "beta": 109.68}, "sites": [["Au", "2e", 0.0767, 0.25, 0.3358], ["Au", "4f", 0.0305, 0.5923, 0.2237], ["Au", "4f", 0.4633, 0.5828, 0.7519], ["Ga", "2e", 0.5012, 0.25, 0.8066]], "relaxed_in": "r²SCAN", "starting_structure": "a calculated one from the Alexandria database"}, "values": {"plasma_frequency_eV": 6.04, "rms_fermi_velocity_1e5_m_per_s": 9.88, "resistivity_times_mean_free_path_1e-16_ohm_m2": 14.0, "lowest_plasma_frequency_eV": 5.72, "highest_plasma_frequency_eV": 6.56, "resistivity_times_mean_free_path_along_best_axis_1e-16_ohm_m2": 11.9, "resistivity_times_mean_free_path_along_worst_axis_1e-16_ohm_m2": 15.5}, "ground_state": {"method": "r²SCAN", "program": "dft", "energy_above_hull_meV_per_atom": 43, "magnetic_order": "none"}, "notes_on_the_results": {"notes": ["The plasma frequency is 6.56 eV at 3° from the normal to the bc plane, 5.81 at 3° from c and 5.72 along b, with a root mean square of 6.04. On their own k-mesh, these sums have 0.25 states per eV and atom at the Fermi level.", "The resistivity times λ is 11.9 × 10⁻¹⁶ Ω m² at 7° from the normal to the bc plane, 15.1 at 7° from c and 15.5 along b, with a harmonic mean of 14.0."]}, "run_times": {"this_property": ["r²SCAN single point with band energies, 10 runs (12 atoms, 224 k-points): from 9 s (bands at 115 k-points) to 30 s (bands at 320 k-points) on 16 vCPUs (AMD EPYC), summing to 3.2 min.", "BoltzTraP2, band interpolation and Boltzmann transport, 4 runs (12 atoms): from 18 s (7 bands, 115 irreducible k-points) to 52 s (8 bands, 2,178 irreducible k-points) on 4 vCPUs (AMD EPYC), summing to 2.0 min.", "Together these used 59 vCPU-minutes."]}}